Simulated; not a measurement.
{"formula": "Mg4Pd2CuAg", "space_group": "R-3m", "property": "electric field gradients and quadrupole couplings", "method": {"name": "r²SCAN", "program": "our DFT code", "known_error": "In our tests on 74 crystals, 83 quadrupole couplings of various elements lay typically 10% from the measured ones, and within 25% four times in five, though small ones can be far off."}, "notes": ["The gradients are for atoms at rest. Vzz is the tensor's principal value of largest size. A coupling is the size of eQVzz/h, for the isotope's tabulated quadrupole moment Q (Stone, IAEA, INDC(NDS)-0833, 2021). A site's number counts its element's sites in the structure's order.", "The gradient at Pd is what is left of large parts that cancel. In our repeats of gradients over 0.3 × 10²¹ V/m² that passed our other checks, our DFT code's and VASP's sizes differed by over a quarter at 3 of 36 sites of Pd and 12 of 55 of Pt."], "caution": "Some of these results are doubtful; see the notes after them.", "structure": {"cell": {"a": 4.502, "c": 22.086}, "sites": [["Mg", "6c", 0, 0, 0.1221], ["Mg", "6c", 0, 0, 0.3725], ["Pd", "6c", 0, 0, 0.2498], ["Cu", "3a", 0, 0, 0], ["Ag", "3b", 0, 0, 0.5]], "relaxed_in": "r²SCAN", "starting_structure": "a calculated one from the Alexandria database"}, "values": {"sites": {"Mg1": {"Vzz_1e21_V_per_m2": 0.06, "asymmetry": 0.0, "isotope": "25Mg", "quadrupole_coupling_size_MHz": 0.298, "highest_NQR_line_MHz": 0.09}, "Mg2": {"Vzz_1e21_V_per_m2": -0.06, "asymmetry": 0.0, "isotope": "25Mg", "quadrupole_coupling_size_MHz": 0.271, "highest_NQR_line_MHz": 0.081}, "Pd": {"Vzz_1e21_V_per_m2": -0.08, "asymmetry": 0.0, "isotope": "105Pd", "quadrupole_coupling_size_MHz": 1.32, "highest_NQR_line_MHz": 0.397}, "Cu": {"Vzz_1e21_V_per_m2": 0.07, "asymmetry": 0.0, "Vzz_axis": "along c (towards a neighbouring Mg)", "isotope": "63Cu", "quadrupole_coupling_size_MHz": 0.393, "highest_NQR_line_MHz": 0.196}, "Ag": {"Vzz_1e21_V_per_m2": -0.22, "asymmetry": 0.0}}}, "ground_state": {"method": "r²SCAN", "program": "our DFT code", "energy_above_hull_meV_per_atom": 24, "magnetic_order": "none"}, "notes_on_the_results": {"notes": ["By Löwdin's projections, Cu's d orbitals hold 9.87 electrons, and dxy + dx²−y² − (dxz + dyz)/2 − dz² is 0.00, with z along the axis of Vzz. These counts move charge from anions to cations, so they compare only between sites with like neighbours, and to about 0.03 electron. A positive imbalance makes Vzz more positive, but uneven p orbitals, which aren't counted, often outweigh it.", "At Mg1, Mg2, Pd and Ag, a coarser mesh of k-points may change the gradient by up to a quarter, or by 0.04 × 10²¹ V/m² where it is small."]}, "run_times": {"this_property": ["Our DFT code, r²SCAN single point with electric field gradients (8 atoms, 2,916 k-points): 11 s on 16 vCPUs (AMD EPYC).", "Our DFT code, r²SCAN single point with electric field gradients (8 atoms, 1,372 k-points): 23 s on 4 vCPUs (AMD EPYC).", "Our DFT code, r²SCAN single point (8 atoms, 864 k-points): 14 s on 4 vCPUs (AMD EPYC).", "Together these used 5.4 vCPU-minutes."]}}